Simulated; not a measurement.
{"formula": "Ga2SnGeS6", "space_group": "Fdd2", "property": "relaxed structure and ground state", "method": {"name": "OFR2", "program": "VASP 6.6.1", "in_general": "The crystal is relaxed with density functional theory in VASP, a plane-wave PAW code, using OFR2, a meta-GGA functional that takes the density's Laplacian in place of the orbitals' kinetic energy, with spin. DFT starts from a learned potential's guess (PET-MAD or PET-OMat) where that lies near the starting structure, and from the starting structure too where the guess goes far. A few collinear magnetic orders are tried wherever a moment survives, and the relaxation keeps the starting symmetry unless such an order lowers it. All this is at 0 K, for perfectly ordered crystals, without zero-point energy, spin–orbit coupling, a Hubbard U or long-range dispersion forces. VASP gives the energies, forces and stresses, and our own optimiser moves the atoms and the cell, with the stress corrected for the finite cutoff. In our tests 14 of 17 magnets with up to four atoms gave a result, for 4 to 38 core-hours each, and most larger ones hadn't after three hours on 16 CPUs. Its stress missed its energy's slope by enough to move the volumes of elemental H, Mn and Fe by 4 to 5%, and its forces on Zr were noisy by up to 0.08 eV/Å. Two elements that it doesn't take here converged in it to energies that seem too low by over 0.1 eV per atom, and a compound could do the same.", "caveats": ["In our tests this functional took one or more elements, which it isn't run on, to energies that seem too low by over 0.1 eV per atom. A compound could do the same."]}, "values": {"volume_Å3_per_atom": 23.66, "density_g_per_cm3": 3.67, "formation_energy_eV_per_atom": -0.534, "band_gap_eV": 1.28, "least_direct_gap_eV": 1.28, "magnetic_order": "none"}, "structure": {"cell": {"a": 7.16, "b": 45.067, "c": 11.73}, "sites": [["Ga", "16b", 0.0084, 0.184, 0], ["Ga", "16b", 0.0291, 0.1337, 0.2294], ["Sn", "16b", 0.0384, 0.3254, 0.0918], ["Ge", "8a", 0, 0, 0.3106], ["Ge", "8a", 0, 0, 0.8], ["S", "16b", -0.002, 0.04, 0.2018], ["S", "16b", 0.013, 0.3699, 0.9219], ["S", "16b", -0.0023, 0.1439, 0.8916], ["S", "16b", 0.0074, 0.2546, 0.1744], ["S", "16b", 0.017, 0.0393, 0.6841], ["S", "16b", 0.095, 0.1813, 0.1843]], "relaxed_in": "OFR2", "starting_structure": "a calculated one from the Materials Project", "before_relaxation": {"space_group": "Fdd2", "cell": {"a": 7.259, "b": 45.747, "c": 12.06}, "sites": [["Ga", "16b", 0.0099, 0.183, 0], ["Ga", "16b", 0.0344, 0.1339, 0.2278], ["Sn", "16b", 0.0325, 0.3236, 0.0823], ["Ge", "8a", 0, 0, 0.3041], ["Ge", "8a", 0, 0, 0.7956], ["S", "16b", 0.0023, 0.0402, 0.2004], ["S", "16b", 0.0024, 0.3684, 0.9187], ["S", "16b", 0.0046, 0.1435, 0.8942], ["S", "16b", 0.0065, 0.2548, 0.1655], ["S", "16b", 0.0135, 0.0392, 0.6837], ["S", "16b", 0.0911, 0.1813, 0.1804]]}}, "notes_on_the_results": {"notes": ["Relaxed Ga₂SnGeS₆: space group Fdd2, 40 atoms in the primitive cell, 23.66 Å³ per atom, 3.67 g/cm³", "Neighbours: Ga1 and Ga2 have 4 S at 2.21 to 2.34 Å [GaS₄ tetrahedron, angles 97 to 121°]. Sn has 6 S at 2.83 to 3.34 Å [1 more S at 3.50 Å]. Ge1 and Ge2 have 4 S at 2.21 to 2.29 Å [GeS₄ tetrahedron, angles 100 to 120°]. S1 and S5 have 1 Ge at 2.21 to 2.24 Å, 1 Ga at 2.27 to 2.34 Å (Ge–S–Ga 99 to 106°) and 1 Sn at 2.83 to 3.07 Å. S2 has 2 Ga at 2.28 Å (101° apart) and 2 Sn at 2.83 and 3.30 Å. S3 has 2 Ga at 2.21 and 2.25 Å (102° apart). S4 has 2 Ge at 2.28 and 2.29 Å (103° apart) and 1 Sn at 3.34 Å. S6 has 2 Ga at 2.25 and 2.26 Å (103° apart) and 1 Sn at 2.86 Å. The shortest Ga–Sn distance is 3.44 Å, Ga–Ga 3.47 Å, Ga–Ge 3.49 Å, Ge–Ge 3.58 Å and Sn–Ge 3.75 Å.", "DFT ends in this structure both from the starting structure and from a learned potential's guess.", "Formation energy: −0.534 eV per atom, from α-Ga (space group Cmce), grey Sn (space group Fd-3m), Ge (space group Fd-3m) and orthorhombic S₈ (space group Fddd).", "Magnetism: no moments survive from a start with parallel spins.", "Band gap (OFR2): 1.28 eV, direct, at Γ."]}, "run_times": {"this_calculation": ["The learned potential PET-MAD, first guess at the structure, which DFT may not use (40 atoms): 12 s on 4 vCPUs (Intel Xeon).", "VASP, OFR2 single point, 3 runs (40 atoms): from 16 min to 24 min (both of those: 9 k-points, spin-polarised, light settings) on 16 vCPUs (AMD EPYC), summing to 63 min.", "The learned potential PET-OMat, finite-difference Hessian to precondition DFT's relaxation, 2 runs (40 atoms): 15 to 16 s each on 4 vCPUs (AMD EPYC).", "VASP, OFR2 relaxation, 2 runs (40 atoms, 9 k-points): 35 min (4 steps) and 50 min (5 steps) on 16 vCPUs (AMD EPYC).", "VASP, OFR2 single point with band energies (40 atoms, 15 k-points, bands at 51 k-points): 47 min on 16 vCPUs (AMD EPYC).", "Together these used 52 vCPU-hours."]}}